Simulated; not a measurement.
{"formula": "Y2MgSe4", "space_group": "Fd-3m", "property": "phonon spectrum", "method": {"name": "harmonic phonons by finite displacements in r²SCAN+rVV10", "program": "The DFT code for the forces and phonopy 4.13 for the interpolation, with our own scripts for the force constants and sums", "known_error": "In our tests of r²SCAN on insulators without moments, the highest optical frequency at Γ, without any longitudinal shift, was typically 1.3% from the measured one (91 crystals) and the entropy at 298 K 1.2% (62), with nine in ten within about 6 and 4%, but one soft polar mode was 30% too low."}, "notes": ["The force constants are from frozen waves at 3 distinct wavevectors, on a superlattice that is at least 16 Å across.", "The LO–TO splitting is from Born charges and ε∞ found by perturbation theory with r²SCAN.", "The optical frequencies at Γ are without the shift of the longitudinal modes.", "The sums over the modes are given whether or not the crystal survives to each temperature, and leave out anharmonicity and thermal expansion.", "An instability between the calculated wavevectors could be missed, as could a weak one to a uniform strain.", "The Debye temperature is that of a Debye spectrum with the same mean frequency, and can lie far from the usual one, which rests on the sound waves.", "The dispersion's lines are in the reciprocal axes of the conventional cell, and run from Γ up to the wave that doubles the primitive cell. A point with * is interpolated, which is least sure for the lowest branches, and can make a real mode imaginary. At ζ = 0 the longitudinal modes have their shift for that direction.", "The remaining notes are on the crystal's structure and ground state.", "The gap in r²SCAN+rVV10 is typically 20 to 30% too narrow, by our tests."], "structure": {"origin_choice": 2, "cell": {"a": 11.588}, "sites": [["Y", "16c", 0, 0, 0], ["Mg", "8b", 0.375, 0.375, 0.375], ["Se", "32e", 0.2459, 0.2459, 0.2459]], "relaxed_in": "r²SCAN+rVV10", "starting_structure": "a calculated one from the Materials Project"}, "values": {"has_imaginary_modes": false, "highest_frequency_cm-1": 292, "optical_frequencies_at_gamma_cm-1": [49, 49, 49, 85, 85, 85, 90, 90, 121, 121, 121, 123, 123, 129, 129, 129, 156, 156, 156, 157, 157, 157, 158, 158, 158, 170, 170, 170, 203, 221, 221, 221, 237, 250, 250, 250, 257, 257, 257], "highest_longitudinal_frequency_at_gamma_cm-1": 292, "frequencies_at_zone_boundary_cm-1": {"L": [37, 37, 44, 58, 58, 78, 78, 90, 90, 95, 101, 110, 122, 122, 125, 130, 130, 135, 135, 144, 153, 153, 155, 157, 157, 167, 167, 167, 176, 180, 180, 201, 201, 212, 213, 246, 250, 250, 251, 251, 259, 289], "X": [45, 45, 59, 59, 74, 74, 86, 86, 86, 86, 119, 119, 122, 122, 123, 123, 135, 135, 137, 137, 148, 148, 156, 156, 157, 157, 165, 165, 182, 182, 203, 203, 204, 204, 217, 217, 246, 246, 252, 252, 277, 277]}, "dispersion_cm-1": {"(ζ, 0, 0)": {"ζ = 0": [0, 0, 0, 49, 49, 49, 85, 85, 86, 90, 90, 121, 121, 121, 123, 123, 129, 129, 129, 156, 156, 157, 157, 157, 158, 158, 158, 170, 170, 170, 188, 203, 221, 221, 229, 237, 250, 250, 257, 257, 257, 292], "ζ = 1/2*": [34, 34, 52, 52, 57, 58, 81, 85, 88, 88, 97, 122, 122, 124, 124, 128, 128, 129, 134, 152, 152, 152, 157, 157, 160, 165, 168, 168, 168, 174, 180, 199, 214, 214, 228, 230, 251, 251, 253, 253, 264, 288], "ζ = 1": [45, 45, 59, 59, 74, 74, 86, 86, 86, 86, 119, 119, 122, 122, 123, 123, 135, 135, 137, 137, 148, 148, 156, 156, 157, 157, 165, 165, 182, 182, 203, 203, 204, 204, 217, 217, 246, 246, 252, 252, 277, 277]}, "(ζ, ζ, 0)": {"ζ = 0": [0, 0, 0, 49, 49, 49, 85, 85, 86, 90, 90, 121, 121, 121, 123, 123, 129, 129, 129, 156, 156, 157, 157, 157, 158, 158, 158, 170, 170, 170, 188, 203, 221, 221, 229, 237, 250, 250, 257, 257, 257, 292], "ζ = 1/2*": [35, 49, 53, 54, 59, 75, 77, 84, 86, 93, 100, 117, 123, 125, 126, 128, 130, 135, 135, 140, 148, 154, 156, 159, 163, 165, 167, 169, 172, 180, 180, 200, 204, 210, 220, 236, 248, 252, 253, 254, 263, 285], "ζ = 1": [45, 45, 59, 59, 74, 74, 86, 86, 86, 86, 119, 119, 122, 122, 123, 123, 135, 135, 137, 137, 148, 148, 156, 156, 157, 157, 165, 165, 182, 182, 203, 203, 204, 204, 217, 217, 246, 246, 252, 252, 277, 277]}, "(ζ, ζ, ζ)": {"ζ = 0": [0, 0, 0, 49, 49, 49, 85, 85, 86, 90, 90, 121, 121, 121, 123, 123, 129, 129, 129, 156, 156, 157, 157, 157, 158, 158, 158, 170, 170, 170, 188, 203, 221, 221, 229, 237, 250, 250, 257, 257, 257, 292], "ζ = 1/4*": [24, 24, 47, 55, 55, 56, 83, 83, 87, 87, 97, 122, 122, 123, 124, 126, 126, 133, 133, 149, 155, 155, 156, 157, 157, 166, 166, 169, 169, 173, 181, 201, 213, 213, 228, 240, 250, 250, 254, 254, 258, 290], "ζ = 1/2": [37, 37, 44, 58, 58, 78, 78, 90, 90, 95, 101, 110, 122, 122, 125, 130, 130, 135, 135, 144, 153, 153, 155, 157, 157, 167, 167, 167, 176, 180, 180, 201, 201, 212, 213, 246, 250, 250, 251, 251, 259, 289]}}, "density_of_states": {"bin_width_cm-1": 20, "percent_of_modes": [0, 2, 8, 6, 8, 4, 18, 12, 13, 4, 8, 3, 10, 2, 2]}, "mean_frequency_cm-1": 151, "mean_frequency_by_element_cm-1": {"Y": 144, "Mg": 226, "Se": 136}, "debye_temperature_of_the_mean_frequency_K": 290, "widest_gap_cm-1": 0, "zero_point_energy_meV_per_atom": 28.2, "vibrational_free_energy_meV_per_atom": {"50 K": 27, "100 K": 23, "200 K": 2, "298 K": -31, "600 K": -174, "1000 K": -423}, "vibrational_entropy_J_per_K_mol_atoms": {"50 K": 4.4, "100 K": 13.2, "200 K": 27.0, "298 K": 36.2, "600 K": 53.2, "1000 K": 65.8}, "isochoric_heat_capacity_J_per_K_mol_atoms": {"50 K": 8.3, "100 K": 16.9, "200 K": 22.3, "298 K": 23.7, "600 K": 24.6, "1000 K": 24.8}, "isochoric_specific_heat_at_298_K_J_per_g_K": 0.32, "mean_on_site_force_constant_N_per_m": {"Y": 129, "Mg": 79, "Se": 100}, "rms_displacement_along_one_axis_at_298_K_Å": {"Y": 0.104, "Mg": 0.111, "Se": 0.104}, "rms_displacement_along_one_axis_at_0_K_Å": {"Y": 0.042, "Mg": 0.06, "Se": 0.044}}, "ground_state": {"method": "r²SCAN+rVV10", "program": "dft", "energy_above_hull_meV_per_atom": 7, "magnetic_order": "none"}, "notes_on_the_results": {"notes": ["The zone's boundary is listed only where a wave doubles the cell. The softest mode there has 60% of its kinetic energy on Se and 38% on Y, and moves the atoms mostly across the wavevector. Se moves furthest.", "The spectrum has no gap wider than 6 cm⁻¹."]}, "run_times": {"this_property": ["r²SCAN+rVV10 single point (14 atoms, 4×4×4 k-mesh): 17 s on 4 vCPUs (AMD EPYC).", "r²SCAN+rVV10 single point, 14 runs: from 21 s (14 atoms, 4×4×4 k-mesh) to 37 s (28 atoms, 32 k-points) on 16 vCPUs (AMD EPYC), summing to 6.5 min.", "r²SCAN DFPT permittivity and Born charges with their ground state (14 atoms, 4×4×4 k-mesh, further k-points of its own for the field's response): 11 s on 16 vCPUs (AMD EPYC).", "phonopy, phonon spectrum and thermal properties from given force constants (14 atoms): 2 s on 4 vCPUs (AMD EPYC).", "phonopy, phonon density of states from given force constants (14 atoms): 2 s on 4 vCPUs (AMD EPYC).", "phonopy, phonon dispersion from given force constants (14 atoms): 2 s on 4 vCPUs (AMD EPYC).", "Together these used 1.8 vCPU-hours."]}}